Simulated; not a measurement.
{"formula": "ZnCo2O4", "space_group": "Fd-3m", "property": "the optical frequencies, with the atoms that move in each", "method": {"name": "lattice dynamics at Γ, starting from the crystal as relaxed in r²SCAN+D3", "program": "our DFT code", "run_in": "r²SCAN+D3", "as_run": ["Our DFT code calculated the vibrations at Γ by perturbation theory in r²SCAN+D3, for the relaxed crystal."], "in_general": "The harmonic frequencies at the zone centre of the primitive cell are calculated in the ground state's own method and magnetic order, for a metal or an insulator. They leave out the longitudinal shift, anharmonicity and the rest of the zone, so they can't show that a crystal is stable. Against 15 or more crystals' measurements, r²SCAN's and HSE06's highest frequency was typically 2 or 3% off, more if soft. Our DFT code gives the force constants, or VASP the forces on displaced atoms, from which our own scripts take them. The scripts impose the crystal's symmetry and the acoustic sum rule, and find the modes."}, "notes": ["Our DFT code calculated the vibrations at Γ by perturbation theory in r²SCAN+D3, for the relaxed crystal."], "values": {"lowest_optical_vibration_at_Γ_in_cm⁻¹": 186, "highest_vibration_at_Γ_without_the_longitudinal_shift_in_cm⁻¹": 732}, "structure": {"origin_choice": 2, "cell": {"a": 8.04}, "sites": [["Zn", "8a", 0.125, 0.125, 0.125], ["Co", "16d", 0.5, 0.5, 0.5], ["O", "32e", 0.264, 0.264, 0.264]], "relaxed_in": "r²SCAN+D3", "starting_structure": "a calculated one from the Materials Project"}, "notes_on_the_results": {"notes": ["Optical vibrations at Γ in cm⁻¹, each with the element that has the largest share of its kinetic energy: 186 (×3, 94% Zn), 205 (×3, 64% Zn), 245 (×3, 76% Co), 377 (×2, 97% Co), 398 (×3, 83% Co), 472 (×3, 100% O), 489 (100% Co), 503 (×2, 100% O), 536 (×3, 76% O), 539 (×2, 97% O), 540 (×3, 97% O), 586 (×3, 70% O), 640 (×3, 98% O), 672 (×3, 85% O), 708 (100% O), 732 (100% O). In a polar crystal these are the transverse frequencies.", "Each element's frequency in cm⁻¹, if one of its atoms moved in every primitive cell, all in step, with the other atoms held, as a root mean square over sites and directions: Zn 221, Co 387 and O 558. The root mean square of all the frequencies at Γ, with the three acoustic ones as zero, is 477 cm⁻¹."]}, "run_times": {"this_calculation": ["Our DFT code, r²SCAN+D3 DFPT Γ-point phonons with their ground state (14 atoms, 5×5×5 k-mesh): 13 s on 16 vCPUs (AMD EPYC)."]}}